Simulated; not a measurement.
{"formula": "C15H11N3O3", "space_group": "Cc", "property": "spin–orbit splittings at the band edges", "method": {"name": "r²SCAN with spin–orbit coupling", "program": "dft", "known_error": "In our tests on 11 semiconductors with no atom heavier than tellurium, r²SCAN's split-off energies were typically 5% under the measured ones (in Carrier and Wei, arXiv:cond-mat/0403409), while its gaps are usually too narrow, and its spin splittings have had only one test against measurement (Sakano et al., arXiv:1205.3005)."}, "notes": ["The bands, and so the gap, were made self-consistent with spin–orbit coupling, with no atom moved.", "Coordinates of k are in the reciprocal axes of the conventional cell."], "caution": "The crystal's structure or ground state is in some doubt; see the notes after the results.", "values": {"r²SCAN_gap_without_the_coupling_eV": 1.96, "r²SCAN_gap_with_the_coupling_eV": 1.96, "valence_top_at": "near k = (0.04, 0.54, 0)", "conduction_bottom_at": "zone-boundary point k = (0.5, 0.5, 0)", "valence_spin_splitting_meV": 0, "conduction_spin_splitting_meV": 0, "conduction_spin_splitting_coefficient_α_eV_Å": "under 0.05"}, "structure": {"cell": {"a": 13.214, "b": 4.643, "c": 20.288, "beta": 98.03}, "sites": [["C", "4a", 0, 0.0538, 0], ["C", "4a", 0.0054, 0.2184, 0.7815], ["C", "4a", 0.0287, 0.4503, 0.8252], ["C", "4a", 0.0539, 0.4034, 0.5869], ["C", "4a", 0.0815, 0.1109, 0.7451], ["C", "4a", 0.0974, 0.0697, 0.5043], ["C", "4a", 0.1243, 0.297, 0.5487], ["C", "4a", 0.1488, 0.0269, 0.7153], ["C", "4a", 0.2294, 0.1158, 0.4312], ["C", "4a", 0.3351, 0.2964, 0.3128], ["C", "4a", 0.36, 0.07, 0.3573], ["C", "4a", 0.407, 0.4012, 0.2753], ["C", "4a", 0.4295, 0.4477, 0.0379], ["C", "4a", 0.4568, 0.2179, 0.0805], ["C", "4a", 0.4569, 0.0543, 0.8626], ["H", "4a", 0.0738, 0.4243, 0.1223], ["H", "4a", 0.1035, 0.5483, 0.8296], ["H", "4a", 0.1585, 0.2581, 0.9527], ["H", "4a", 0.2004, 0.3873, 0.5546], ["H", "4a", 0.2072, 0.0445, 0.1875], ["H", "4a", 0.2592, 0.3886, 0.3065], ["H", "4a", 0.2911, 0.2621, 0.9044], ["H", "4a", 0.3533, 0.5359, 0.0335], ["H", "4a", 0.3872, 0.4229, 0.7409], ["H", "4a", 0.4755, 0.2332, 0.8964], ["H", "4a", 0.4797, 0.2716, 0.4652], ["O", "4a", 0.2314, 0.3821, 0.4331], ["O", "4a", 0.2979, 0.2242, 0.1149], ["O", "4a", 0.4041, 0.1115, 0.6532], ["N", "4a", 0.1651, 0.0449, 0.9643], ["N", "4a", 0.2897, 0.0453, 0.8965], ["N", "4a", 0.3817, 0.1029, 0.1189]], "relaxed_in": "r²SCAN+rVV10", "starting_structure": "a measured one from the Crystallography Open Database"}, "ground_state": {"method": "r²SCAN+rVV10", "program": "dft", "energy_above_hull_meV_per_atom": 355, "magnetic_order": "none"}, "notes_on_the_results": {"notes": ["Without the coupling, neither edge is a threefold level that lies clear of the other bands, so no split-off energy is given.", "Spins at the valence edge: the band's two branches lie within 1 meV of each other. The edge is a valley away from the k-points at which time reversal makes them meet, so it has no linear coefficient.", "Spins at the conduction edge: the band's two branches lie within 1 meV of each other. Near the zone-boundary point k = (0.5, 0.5, 0) they have no splitting that is linear in k, or one with a coefficient under 0.05 eV Å.", "The remaining notes are on the crystal's structure and ground state.", "Its volume ends 7% smaller than in the measured structure from which it began. The calculation leaves out thermal and zero-point expansion.", "In our tests on crystals of molecules, so narrow a gap in r²SCAN+rVV10 was typically 25 to 40% narrower than HSE06's, which may itself be too narrow."]}, "run_times": {"this_property": ["r²SCAN single point, 2 runs (64 atoms): 21 s (15 k-points) and 37 s (80 k-points) on 16 vCPUs (Intel Xeon).", "r²SCAN single point with band energies, 2 runs (64 atoms, 15 k-points): 15 s (bands at 26 k-points) and 32 s (bands at 49 k-points) on 16 vCPUs (Intel Xeon).", "r²SCAN+SOC single point with band energies (64 atoms, 15 k-points, with a search for the band edges over many further k-points): 86 s on 16 vCPUs (AMD EPYC).", "Together these used 51 vCPU-minutes."]}}